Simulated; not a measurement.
{"formula": "GaSe", "space_group": "R3m", "property": "point defect", "of": {"defect": "As on Se's site", "site": ["Se", "3a", 0, 0, 0.4823]}, "method": {"name": "HSE06 supercell at one k-point, with the atoms relaxed from where r²SCAN+rVV10 left them after a search in PBEsol, and corrected for its size, with r²SCAN+rVV10's changes of energy in a larger supercell of 128 atoms", "program": "VASP 6.6.1, with our DFT code for the band gap and the permittivities, and pydefect 0.10.1 for the correction", "known_error": "Only two deep acceptors' levels were checked, which were 0.06 and 0.13 eV deeper than measured; those tests had no larger supercell and no relaxation in the hybrid."}, "notes": ["Only the nearest neighbours are listed, so longer bonds may be left out. An element's sites are numbered in the order in which the structure lists them.", "The remaining notes are on the crystal's structure and ground state.", "The gap in r²SCAN+rVV10 is typically 20 to 30% too narrow, by our tests."], "caution": "Some of these results are doubtful; see the notes after them.", "structure": {"cell": {"a": 3.755, "c": 24.09}, "sites": [["Ga", "3a", 0, 0, 0], ["Ga", "3a", 0, 0, 0.1009], ["Se", "3a", 0, 0, 0.2853], ["Se", "3a", 0, 0, 0.4823]], "relaxed_in": "r²SCAN+rVV10", "starting_structure": "a calculated one from the Materials Project"}, "values": {"host_band_gap_eV": 1.83, "stable_charges": [0, -1], "transition_levels": [{"charges": "0/-1", "above_valence_band_eV": null, "below_conduction_band_eV": null}]}, "ground_state": {"method": "r²SCAN+rVV10", "program": "our DFT code", "energy_above_hull_meV_per_atom": 0, "magnetic_order": "none"}, "notes_on_the_results": {"notes": ["Charges from +1 to −1 were calculated, in a supercell of 48 atoms whose images lie 11.2 Å apart. There, at one mean-value k-point, away from Γ, VASP relaxed 14 defect structures with PBEsol, and then, with r²SCAN+rVV10, the best at each charge that the defect held. A relaxation stops, often at its first step in the second functional, once it is predicted to gain under 4 meV more in the first or 8 meV in the second, and that gain is counted. One that runs out of steps may have up to 50 meV left. The size correction (after Kumagai and Oba) uses a static permittivity of 6.1 to 10.4 by axis. Each of two sites of Se had its own search through the charges. The numbers here are for the site Se2, on which the defect costs least in r²SCAN+rVV10, to within 0.05 eV, at a charge of −1.", "VASP then relaxed the perfect cell and two of the defect's structures in HSE06, on the same lattice but without dispersion forces. The perfect cell's atoms moved by up to 0.02 Å, which gained 0.01 eV, and the defect's structures were given the same moves beforehand. The valence-band top is the perfect cell's highest level, moved by r²SCAN's step from its k-point to the true top. The gap of 1.83 eV is HSE06's by our DFT code on r²SCAN's structure, less the 0.01 eV by which relaxing narrowed it at the cell's k-point.", "A carrier is widely spread in the hybrid. In so small a cell its exchange with itself and the size correction then make its level too deep, so that isn't settled. In our tests such acceptors came out 0.15 to 0.35 eV deeper than measured.", "With r²SCAN+rVV10, VASP also relaxed the states that are stable or nearly so in a larger supercell, of 128 atoms whose images lie 15.0 Å apart, and corrected them likewise. That changed their energies by +0.03 eV at −1. HSE06 wasn't run in that cell, and its energies at those charges are given the same changes.", "As the Fermi level rises through the gap, the defect's charge goes from 0 to −1. (0/−1) isn't settled, and came out 0.32 eV above the valence-band top and 1.52 eV below the conduction-band bottom. No positive state was found to be stable in the gap.", "Counting from the valence-band top, the study from r²SCAN+rVV10's energies, in HSE06's gap of 1.84 eV on r²SCAN's structure, has (0/−1) shallow, about 0.061 eV from the valence-band top by a hydrogen-like model.", "At a charge of −1, it has 3 Ga at 2.41 Å, where Se had 3 Ga at 2.45 Å. At a charge of 0, with one unpaired electron, it has 3 Ga at 2.41 Å, where Se had 3 Ga at 2.45 Å.", "The defect's own relaxation in HSE06 gained 0.01 eV at 0 and 0.00 eV at −1. At a charge of 0 a carrier has a wide orbital, which in so small a cell gains up to 0.11 eV too much by exchange with itself, so it may be bound that much less.", "The following capture's numbers are only for information, and aren't settled, since its level isn't. At a charge of 0 the defect can capture an electron from the conduction-band bottom, which frees 1.52 eV. The atoms then move, by 1.2 amu^½ Å in mass-weighted distance, and give 0.10 eV to phonons, so the emission peaks at 1.42 eV. Of that relaxation, 0.05 eV is the correction for the cell's size, mostly for the ions' polarisation beyond it. The motion and its forces are only those within the cell. They relax too little within the cell for the phonons' energy to be told from noise, but by a classical estimate the band is 0.17 eV wide at half its height at 300 K. As it came, that energy is 24 meV, for a Huang–Rhys factor of 4.0, which is only for information. The two states' parabolas cross 5.1 eV up, which is the classical barrier to capture without light. Any error in HSE06's gap passes into these energies.", "The levels on the other site are only for information, and are from r²SCAN+rVV10's energies in the first supercell, counted from HSE06's valence-band top. On Se1 it costs 0.01 eV more in mid-gap, and has (0/−1) shallow, about 0.061 eV from the valence-band top by a hydrogen-like model."]}, "run_times": {"this_property": ["Our DFT code, r²SCAN single point, 2 runs (4 atoms): 5 s (100 k-points) and 12 s (400 k-points) on 4 vCPUs.", "Our DFT code, r²SCAN single point with band energies, 4 runs (4 atoms): from 7 s (100 k-points, bands at 25 k-points) to 11 s (100 k-points, bands at 80 k-points) on 4 vCPUs, summing to 36 s.", "Our DFT code, HSE06 single point with band energies (4 atoms, 196 k-points, bands at 2 k-points): 23 s on 16 vCPUs (AMD EPYC).", "Our DFT code, r²SCAN DFPT Γ-point phonons, permittivity and Born charges with their ground state (4 atoms, 256 k-points, 864-point k-mesh for the density and further k-points of its own for the field's response): 31 s on 16 vCPUs (AMD EPYC).", "pydefect, finite-size charge corrections, 16 runs: 2 to 4 s each on 4 vCPUs, summing to 36 s.", "Its runs, timed or not, include those on the perfect crystal, and the semilocal search for the defect's structures."]}}